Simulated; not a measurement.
{"formula": "Ta11O2", "space_group": "P1", "property": "orbital make-up of the electronic states", "method": {"name": "r²SCAN, with Löwdin's projections of the states", "program": "our DFT code", "known_error": "In our tests on 61 crystals, our DFT code and VASP agreed within 0.05 eV on a centre and 1 point on a share nine times in ten, but another choice of orbitals often changes a share by 10 to 60% of itself, and typically moves a centre by 0.1 eV, or by 0.3 for an early metal's d and 0.7 for a metal's p."}, "notes": ["Our DFT code projects the states on free atoms' orbitals, made orthogonal by Löwdin's method, and our own script averages over energy, so counts and shares are approximate.", "A shell's centre is the mean energy of the middle 80% of its filled states, over all its element's atoms, and its marks are the means around their 10% and 90% points. Its count includes its share of the bonds, so a formally empty shell has one too.", "What a shell has below the lowest energy that is counted, as in the 2s bands of N, O and F, is left out, so its count can be short.", "Energies are from the Fermi level, and states are counted down to −12 eV. A shell may have gaps between its marks, so its centre is a mean and needn't be a level. Weight in a distant band can pull a mark far out, and the centre too.", "Densities of states are of both spins, and are converged to about 5%, except beside narrow peaks and in dips. Those at the Fermi level are averaged over about 0.1 eV, so beside a steep edge they take in its tail.", "The rest of the states lies in shells that aren't named, such as most elements' outer s, or in no orbital, as between the atoms. Most metals' empty p shells aren't projected on, so their neighbours' counts and shares take in part of that weight.", "These states are calculated without spin–orbit coupling, which would split Ta 5d."], "structure": {"cell": {"a": 7.454, "b": 7.456, "c": 8.122, "alpha": 103.32, "beta": 96.37, "gamma": 104.42}, "sites": [["Ta", "1a", 0, 0, 0], ["Ta", "1a", 0.0102, 0.6906, 0.4306], ["Ta", "1a", 0.0634, 0.3783, 0.9027], ["Ta", "1a", 0.1325, 0.0422, 0.3565], ["Ta", "1a", 0.1794, 0.7255, 0.8094], ["Ta", "1a", 0.2206, 0.4056, 0.2717], ["Ta", "1a", 0.2714, 0.0871, 0.7253], ["Ta", "1a", 0.3056, 0.7669, 0.1774], ["Ta", "1a", 0.382, 0.4449, 0.6489], ["Ta", "1a", 0.4277, 0.1137, 0.0898], ["Ta", "1a", 0.4437, 0.8193, 0.5393], ["Ta", "1a", 0.4899, 0.4946, 0.9978], ["Ta", "1a", 0.5231, 0.2009, 0.4351], ["Ta", "1a", 0.5913, 0.855, 0.9011], ["Ta", "1a", 0.6058, 0.5629, 0.3479], ["Ta", "1a", 0.6734, 0.2181, 0.8084], ["Ta", "1a", 0.7222, 0.9117, 0.2676], ["Ta", "1a", 0.772, 0.5832, 0.7219], ["Ta", "1a", 0.8136, 0.2788, 0.1783], ["Ta", "1a", 0.8761, 0.9366, 0.6488], ["Ta", "1a", 0.8936, 0.6396, 0.0814], ["Ta", "1a", 0.9781, 0.2948, 0.5575], ["O", "1a", 0.191, 0.5616, 0.537], ["O", "1a", 0.2452, 0.248, 0.0006], ["O", "1a", 0.7016, 0.0712, 0.5404], ["O", "1a", 0.7966, 0.4261, 0.4479]], "relaxed_in": "r²SCAN", "starting_structure": "a calculated one from the Alexandria database"}, "values": {"filled_shells": {"Ta 5d": {"electrons_per_atom": 3.9, "centre_eV": -2.05, "lower_mark_eV": -4.9, "upper_mark_eV": -0.5}, "O 2p": {"electrons_per_atom": 4.8, "centre_eV": -8.26, "lower_mark_eV": -9.0, "upper_mark_eV": -5.2}}, "states_at_the_fermi_level_per_eV_per_atom": 0.6, "mean_states_per_eV_per_atom_in_ranges_from_the_fermi_level": {"−1.5 to 0 eV": 0.96, "−0.3 to 0 eV": 0.71, "0 to 0.3 eV": 0.54, "0 to 1.5 eV": 0.49}, "shares_at_the_fermi_level_percent": {"Ta 5d": 89, "O 2p": 2, "the rest": 10}, "states_at_the_fermi_level_per_eV_per_atom_of_its_element": {"Ta 5d": 0.63, "O 2p": 0.064}}, "ground_state": {"method": "r²SCAN", "program": "our DFT code", "energy_above_hull_meV_per_atom": 67, "magnetic_order": "none"}, "notes_on_the_results": {"notes": ["Within 1.5 eV of the Fermi level the density of states, per eV and atom and averaged over about 0.1 eV, is highest (1.12) at −1.15 eV. Within 1.5 eV of the Fermi level it is lowest (0.42) at +0.60 eV."]}, "run_times": {"this_property": ["Our DFT code, r²SCAN single point with density of states (26 atoms, 5×5×5 k-mesh, 900-point k-mesh for the density of states): 9.1 min on 16 vCPUs (AMD EPYC)."]}}